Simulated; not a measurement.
{"step": "SiH2CH3* → SiHCH3* + H*", "face": "Ir(111)", "about": "Part of a network of reactions for the thermal atomic layer deposition of Ir on itself. The slab was cut from the crystal at rev-vdW-DF2's lattice (a = 3.859 Å), and is 11.1 Å thick, with its lowest 67% of atoms held. In rev-vdW-DF2's tests of this slab with Cl, CO and an adatom, a finer k-mesh than the energies' moved an energy of adsorption by up to 0.02 eV (1.0%), a wider cell (where the site was the same) by 0.05 eV (2.3%), and more held layers by 0.06 eV (2.9%), where the percentages are of those energies' mean size.", "method": "Plane-wave PAW DFT in our DFT code. rev-vdW-DF2 made the structures and vibrations, from starts that learned potentials proposed, and r²SCAN+rVV10, optB88-vdW and RPBE are single points on those structures. optB88-vdW is close kin to rev-vdW-DF2, so their agreement shows little, and RPBE has no dispersion, so it binds large fragments too weakly. A star marks what is adsorbed. Each fragment is alone in its cell on a clean face, where a film that grows is crowded and rough. Energies are electronic, with no zero-point energy unless they say so. The slab is Ir96, with its lowest 64 atoms held, in a cell of 1.03 nm² by 27.5 Å, with a dipole correction. Its k-mesh is 2×2 shifted for structures and 3×3 shifted for energies, which are extrapolated from a Gaussian smearing of 0.2 eV. Each energy had a search for lower electronic states. rev-vdW-DF2's also tested for a magnet, and the other methods have spin only where it found one. Wavenumbers are with the slab held still, so by the reduced mass the stretch of a bond to one of its atoms is too low, by up to about half where that atom is much the lighter. Reactants and products are each at their lowest found, and apart, from runs that aren't among those timed here. Atoms count as bonded within 1.22 times the sum of their covalent radii plus 0.1 Å, and hollows of different stacking aren't told apart.", "search": "The learned potential PET-MAD began 36 scans and 80 guesses with the bonds half made, and refined the lowest, which it also tried at 24 other places. Another learned potential climbed from 32 copies of the lowest tops. DFT tried 1 of the lowest paths, and a lower one may exist. Moves between sites and conformers are taken to be faster than the step. One calculator jumped between all these structures, which is the likely cause of any warning on its trajectory's energy.", "known_errors": ["Against 15 barriers of small molecules on Ru, Rh, Ir and NiAl, derived from measurements (three are those of functionals that match molecular beams, one of them RPBE), the mean absolute error was 0.41 eV (46% of the mean size) in rev-vdW-DF2, 0.50 (55%) in r²SCAN+rVV10, 0.35 (39%) in optB88-vdW and 0.16 (18%) in RPBE. On average rev-vdW-DF2 put the 7 from the gas 0.56 eV (77%) too low, the 5 splittings on the surface 0.29 eV (31%) too low and the 3 recombinations 0.28 eV (22%) too high. In rev-vdW-DF2, 29 differences between them of over 0.2 eV (0.87 on average) were 58% off, and 86% had the right sign. So rev-vdW-DF2 missed our pass mark (0.2 eV and 25%, with differences under 50% off and 85% right in sign). RPBE met it. Trends between faces are barely tested. No measured case had a halogen, a precursor or a large ligand, or was on Mo or a silicide.", "A random 162 steps were searched again on PET-MAD alone, about three times as hard and from another seed. In rev-vdW-DF2 its top was over 0.1 eV lower (about 14% of a typical barrier) in 24, and that much higher in 11. Only 10 of the lower ones were converged saddles that lead to the products, and those were at most 0.5 eV lower.", "As a test of the program alone, VASP made r²SCAN+rVV10 single points on the same structures for 1099 steps of smaller fragments without spin. Its barriers differed from our DFT code's by a mean 0.004 eV (0.6% of their mean size), and by at most 0.03."], "outcome": "On the lowest proposed path DFT found no saddle, and its start relaxed straight to the products. The top is no stationary point: DFT relaxed it with its reacting coordinates held where PET-MAD's path was highest, and with springs on any other bond within the adsorbate that was about to part. Its distances from the slab were held too, as a first relaxation slid away from that point or was otherwise unsound.", "in_rev-vdW-DF2": {"apart": {"H*": "H to 1 Ir"}, "along_the_path": {"top": {"eV_against_the_top_on_the_structures_mesh": 0.0, "parting_Si5–H7_Å": 1.51, "bonded": "Si to 1 Ir"}, "after": {"eV_against_the_top_on_the_structures_mesh": -1.96, "parting_Si5–H7_Å": 2.36, "bonded": "Si to 3 Ir; H to 1 Ir (×2)"}}, "at_the_top": {"bonds_to_the_slab_Å": {"Si5–Ir(s)": [2.36]}, "own_bonds_Å": {"C1–H2": 1.1, "C1–H3": 1.1, "C1–H4": 1.1, "C1–Si5": 1.89, "Si5–H6": 1.5, "Si5–H7": 1.51}, "bader_charge_e": 0.51, "bader_charges_e": {"C1": -0.69, "H2": 0.02, "H3": 0.02, "H4": 0.02, "Si5": 2.44, "H6": -0.65, "H7": -0.65}, "work_function_eV": {"clean": 5.75, "with_it": 5.48}, "d_band_centre_of_the_bonded_atoms_when_clean_eV": -2.13, "largest_move_of_a_slab_atom_Å": 0.08, "wavenumbers_cm-1": "49i 8i 72 153 185 301 418 537 631 672 826 843 886 1216 1392 1395 2052 2064 2932 3013 3018", "structure_Å": "C1 0.00 0.00 3.40; H2 -0.20 -0.15 4.48; H3 0.91 -0.56 3.13; H4 0.19 1.07 3.22; Si5 -1.48 -0.58 2.39; H6 -1.76 -2.02 2.70; H7 -2.72 0.15 2.85; Ir(s) -1.08 -0.27 0.08"}}, "notes": ["SiH2CH3* has no energy, as it relaxed to SiCH3* + 2 H*.", "SiHCH3* has no energy, as it relaxed to SiCH3* + H*.", "Past the top further bonds part, to give SiCH3* + 2 H*, so the path doesn't end at the equation's products, and any backward rate follows only from detailed balance."], "run_times": ["a search for a fragment's poses with the learned potential PET-MAD (103 atoms): 271 s on 16 vCPUs (AMD EPYC).", "a search for a step's saddles with the learned potential PET-MAD (103 atoms): 2,509 s on 16 vCPUs (AMD EPYC).", "rev-vdW-DF2 search for a saddle and its ends in our DFT code, with the learned potential PET-MAD choosing the steps, 2 runs (103 atoms): 202 to 1,374 s each on 16 vCPUs (AMD EPYC, Intel Xeon).", "rev-vdW-DF2 relaxation of a slab in our DFT code (96 atoms): 58 s on 16 vCPUs (AMD EPYC).", "rev-vdW-DF2 single point on a slab in our DFT code, with a search for lower electronic states, 3 runs (96 to 103 atoms): 30 to 1,081 s each on 16 vCPUs (AMD EPYC, Intel Xeon).", "r²SCAN+rVV10 single point on a slab in our DFT code, with a search for lower electronic states, 2 runs (96 to 103 atoms): 206 to 618 s each on 16 vCPUs (AMD EPYC, Intel Xeon).", "optB88-vdW single point on a slab in our DFT code, with a search for lower electronic states, 2 runs (96 to 103 atoms): 52 to 196 s each on 16 vCPUs (AMD EPYC, Intel Xeon).", "RPBE single point on a slab in our DFT code, with a search for lower electronic states, 2 runs (96 to 103 atoms): 39 to 113 s each on 16 vCPUs (AMD EPYC, Intel Xeon).", "searches for saddles and their ends with a learned potential, and not DFT (103 atoms): 9 s on one shared H100.", "rev-vdW-DF2 relaxation of a held top in our DFT code, with the learned potential PET-MAD choosing the steps (103 atoms): 166 s on 16 vCPUs (AMD EPYC).", "rev-vdW-DF2 force constants of an adsorbate by finite differences in our DFT code, 2 runs (103 atoms): 351 to 819 s each on 16 vCPUs (AMD EPYC, Intel Xeon)."]}